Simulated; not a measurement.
{"formula": "K3Ca2NpSe6", "space_group": "C2/m", "property": "electric field gradients and quadrupole couplings", "method": {"name": "r²SCAN+rVV10", "program": "dft", "known_error": "In our tests on 74 crystals, none a known magnet or with a U, 83 quadrupole couplings lay typically 10% from the measured ones, but small ones can be far off, and in four salts with nearly degenerate d orbitals Fe's Mössbauer splittings were mostly 1.6 to 3 times too large."}, "notes": ["The gradients are for atoms at rest. Vzz is the tensor's principal value of largest size. A coupling is the size of eQVzz/h, for the isotope's tabulated quadrupole moment Q (Stone, IAEA, INDC(NDS)-0833, 2021). A site's number counts its element's sites in the structure's order.", "Spin–orbit coupling is left out, which can move the gradients at and beside Np. In our tests it moved some heavy elements' by next to nothing, and Bi's in Bi₂Se₃ by over half.", "The gradients are those of the magnetic state, whose order, uneven filling of the orbitals or slight distortion can give a site a gradient or an asymmetry that the structure's symmetry forbids. Where it makes a site's atoms differ, the largest is given. An NQR line leaves out the hyperfine field of that order, which would split it.", "The remaining notes are on the crystal's structure and ground state.", "A partly filled 5f shell has several states in r²SCAN, and a calculation can end in one that is up to 0.1 eV per atom above the lowest, with another gap and another ranking of the magnetic orders.", "The ground state's moments on neptunium are the spins alone, without the orbital moments that spin–orbit coupling brings. The real moments on neptunium, and their order, may be quite different, or they may vanish.", "r²SCAN puts the filled 5f levels of neptunium too high and the empty ones too low, so the real gap may be much wider than r²SCAN's.", "r²SCAN+rVV10 can choose the wrong magnetic order, or give one to a crystal that really has none."], "structure": {"cell": {"a": 7.295, "b": 12.642, "c": 7.943, "beta": 107.83}, "sites": [["K", "2a", 0, 0, 0], ["K", "4g", 0, 0.3277, 0], ["Ca", "4h", 0, 0.1663, 0.5], ["Np", "2d", 0, 0.5, 0.5], ["Se", "4i", 0.2575, 0, 0.7096], ["Se", "8j", 0.2265, 0.3428, 0.7084]], "relaxed_in": "r²SCAN+rVV10", "starting_structure": "a calculated one from the Alexandria database"}, "values": {"sites": {"K1": {"Vzz_1e21_V_per_m2": -1.82, "asymmetry": 0.54, "Vzz_axis": "at 39° to its shortest bond (to Se)", "isotope": "39K", "quadrupole_coupling_size_MHz": 2.65, "highest_NQR_line_MHz": 1.39}, "K2": {"Vzz_1e21_V_per_m2": -1.51, "asymmetry": 0.07, "Vzz_axis": "along c", "isotope": "39K", "quadrupole_coupling_size_MHz": 2.2, "highest_NQR_line_MHz": 1.1}, "Ca": {"Vzz_1e21_V_per_m2": 0.61, "asymmetry": 0.17, "isotope": "43Ca", "quadrupole_coupling_size_MHz": 0.6, "highest_NQR_line_MHz": 0.128}, "Np": {"Vzz_1e21_V_per_m2": null}, "Se1": {"Vzz_1e21_V_per_m2": 5.27, "asymmetry": 0.19}, "Se2": {"Vzz_1e21_V_per_m2": 5.3, "asymmetry": 0.09}}}, "ground_state": {"method": "r²SCAN+rVV10", "program": "dft", "energy_above_hull_meV_per_atom": 24, "magnetic_order": "antiferromagnetic"}, "notes_on_the_results": {"notes": ["In 10²¹ V/m², Vzz comes out as +7.51 (asymmetry 0.13) at Np. That isn't given as a value, since the f shell may be partly filled, and this calculation can't be relied on for which of its orbitals are filled."]}, "run_times": {"this_property": ["r²SCAN+rVV10 single point with electric field gradients (24 atoms, 75 k-points, spin-polarised): 2.6 min on 16 vCPUs (AMD EPYC)."]}}